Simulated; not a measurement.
{"formula": "TiRhPt6", "space_group": "P4/mmm", "property": "Bader charges", "method": {"name": "r²SCAN, with Bader's analysis of the density", "program": "our DFT code", "known_error": "In our tests on over 100 crystals, our DFT code's and VASP's mean charges of an element differed by 0.01 e in the median, and by about 0.3 e at most, in perchlorates, where our DFT code's match a calculation with all the electrons."}, "notes": ["A Bader charge is not an oxidation state: in a salt it's usually smaller, and in an alloy it also counts how the atoms share the space.", "Our own script averages the atoms' charges, and gives any maximum of the density on a bond between two like atoms of a non-metal or metalloid to those atoms.", "Electrons between the atoms, as in an electride, count as an atom's unless the density has a maximum there.", "The values leave out spin–orbit coupling.", "The remaining notes are on the crystal's structure and ground state.", "The magnetic orders were compared without spin–orbit coupling, which is strong on Rh, and can change which is lowest.", "r²SCAN can give a metal moments that are too large, or that the real one lacks, and can choose the wrong order."], "caution": "The crystal's structure or ground state is in some doubt; see the notes after the results.", "values": {"mean_charges_e": {"Ti": 1.69, "Rh": 0.25, "Pt": -0.32}, "mean_basin_volumes_Å3": {"Ti": 8.7, "Rh": 13.6, "Pt": 16.3}}, "structure": {"cell": {"a": 5.539, "c": 3.915}, "sites": [["Ti", "1a", 0, 0, 0], ["Rh", "1c", 0.5, 0.5, 0], ["Pt", "2f", 0, 0.5, 0], ["Pt", "4k", 0.2476, 0.2476, 0.5]], "relaxed_in": "r²SCAN", "starting_structure": "a calculated one from the Alexandria database"}, "ground_state": {"method": "r²SCAN", "program": "our DFT code", "energy_above_hull_meV_per_atom": 55, "magnetic_order": "antiferromagnetic", "kind_of_order_is_decided_in_this_method": false}, "notes_on_the_results": {"notes": ["The remaining notes are on the crystal's structure and ground state.", "The magnetic order is undecided, since the lowest states are too close to rank with confidence.", "Spin–orbit coupling takes the ground state's largest spin moment from 0.83 to 0.52 μB."]}, "run_times": {"this_property": ["Our DFT code, r²SCAN single point with Bader charges (16 atoms, 400 k-points, spin-polarised): 30 s on 16 vCPUs (AMD EPYC)."]}}